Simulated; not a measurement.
{"formula": "ZrTiO4", "space_group": "P2/c", "property": "infrared spectrum", "method": {"name": "r²SCAN, from the harmonic vibrations at Γ and the Born charges", "program": "dft", "known_error": "In our tests of r²SCAN on 200 measured infrared and Raman lines of 41 crystals, half of the frequencies were within 1.6% and nine in ten within 7%, soft ones worst, but no intensity was compared with a measurement."}, "notes": ["By symmetry, the optical modes are 8Ag + 10Bg, seen in Raman spectra alone; and 7Au + 8Bu, seen in infrared spectra alone.", "The lines are at their harmonic, transverse frequencies. Stability away from Γ wasn't calculated. Only some are described one by one, mostly the strongest. Intensities are areas, averaged over directions and for a mole of the formula as it's written. A relative one has the largest as 100, and is null where symmetry forbids the line. Brackets give the direction of the field that is absorbed. Only the main shares of the kinetic energy are given. A line with no motion named may still stretch bonds.", "The remaining notes are on the crystal's structure and ground state.", "In a wide-gap oxide of Ti, V, Nb, Ta, Mo or W, the gap in r²SCAN is typically 0 to 15% below the measured edge of absorption, by our tests."], "structure": {"cell": {"a": 4.9, "b": 5.188, "c": 5.046, "beta": 97.33}, "sites": [["Zr", "2e", 0, 0.2369, 0.25], ["Ti", "2f", 0.5, 0.6947, 0.25], ["O", "4g", 0.239, 0.0778, 0.5913], ["O", "4g", 0.256, 0.4354, 0.9944]], "relaxed_in": "r²SCAN", "starting_structure": "a calculated one from the Alexandria database"}, "values": {"infrared_active_lines": 15, "strongest_line_cm-1": 420, "its_intensity_km_per_mol": 1684, "total_intensity_km_per_mol": 8827, "highest_polar_longitudinal_frequency_cm-1": 829, "lines": [{"frequency_cm-1": 140, "symmetry": "Bg", "relative_intensity": null, "raman_active": true, "kinetic_energy": "Zr 79%"}, {"frequency_cm-1": 154, "symmetry": "Bu (⊥ b)", "relative_intensity": 27, "raman_active": false, "kinetic_energy": "O 79%, Zr 20%"}, {"frequency_cm-1": 216, "symmetry": "Bu (⊥ b)", "relative_intensity": 49, "raman_active": false, "kinetic_energy": "O 78%, Zr 20%"}, {"frequency_cm-1": 310, "symmetry": "Bu (⊥ b)", "relative_intensity": 77, "raman_active": false, "kinetic_energy": "O 85%"}, {"frequency_cm-1": 417, "symmetry": "Au (∥ b)", "relative_intensity": 78, "raman_active": false, "kinetic_energy": "O 77%, Ti 23%"}, {"frequency_cm-1": 420, "symmetry": "Bu (⊥ b)", "relative_intensity": 100, "raman_active": false, "kinetic_energy": "O 77%, Ti 20%"}, {"frequency_cm-1": 530, "symmetry": "Bu (⊥ b)", "relative_intensity": 51, "raman_active": false, "kinetic_energy": "O 66%, Ti 31%", "motion": "stretches Ti–O"}, {"frequency_cm-1": 561, "symmetry": "Au (∥ b)", "relative_intensity": 19, "raman_active": false, "kinetic_energy": "O 93%", "motion": "stretches Ti–O"}, {"frequency_cm-1": 591, "symmetry": "Bu (⊥ b)", "relative_intensity": 59, "raman_active": false, "kinetic_energy": "O 77%, Ti 21%", "motion": "stretches Ti–O"}, {"frequency_cm-1": 781, "symmetry": "Ag", "relative_intensity": null, "raman_active": true, "kinetic_energy": "O 95%", "motion": "stretches Ti–O"}], "all_absorbing_lines_cm-1": [154, 212, 216, 234, 272, 310, 317, 384, 417, 420, 530, 561, 591, 643, 726], "their_relative_intensities": [27, 7, 49, 6, 19, 77, 13, 9, 78, 100, 51, 19, 59, 7, 4]}, "ground_state": {"method": "r²SCAN", "program": "dft", "energy_above_hull_meV_per_atom": 5, "magnetic_order": "none"}, "notes_on_the_results": {"notes": ["The Born charges, as means over directions and each element's atoms, are 5.67 for Zr, 5.19 for Ti and −2.71 for O."]}, "run_times": {"this_property": ["r²SCAN DFPT Γ-point phonons, permittivity and Born charges with their ground state (12 atoms, 90 k-points, 144-point k-mesh for the field's response in a reduced basis): 2.7 min on 16 vCPUs (AMD EPYC)."]}}